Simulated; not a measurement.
{"formula": "FeCo3Si4", "space_group": "R3", "property": "electric field gradients and quadrupole couplings", "method": {"name": "r²SCAN", "program": "dft", "known_error": "In our tests on 74 crystals, none a known magnet or with a U, 83 quadrupole couplings lay typically 10% from the measured ones, but small ones can be far off, and in four salts with nearly degenerate d orbitals Fe's Mössbauer splittings were mostly 1.6 to 3 times too large."}, "notes": ["The gradients are for atoms at rest. Vzz is the tensor's principal value of largest size. A coupling is the size of eQVzz/h, for the isotope's tabulated quadrupole moment Q (Stone, IAEA, INDC(NDS)-0833, 2021). A site's number counts its element's sites in the structure's order.", "The remaining notes are on the crystal's structure and ground state.", "r²SCAN puts the magnetic metals Cr, Fe and Co too low in energy beside many of their compounds, so one that has been made can seem unstable, most of all where that element is among its competing phases.", "r²SCAN can give a metal moments that are too large, or that the real one lacks, and can choose the wrong order."], "caution": "Some of these results are doubtful; see the notes after them.", "values": {"sites": {"Fe": {"Vzz_1e21_V_per_m2": 2.34, "asymmetry": 0.0}, "Co": {"Vzz_1e21_V_per_m2": -2.84, "asymmetry": 0.99, "isotope": "59Co", "quadrupole_coupling_size_MHz": 28.8, "highest_NQR_line_MHz": 5.53}, "Si1": {"Vzz_1e21_V_per_m2": -3.54, "asymmetry": 0.0}, "Si2": {"Vzz_1e21_V_per_m2": -2.76, "asymmetry": 0.34}}}, "structure": {"cell": {"a": 6.225, "c": 7.638}, "sites": [["Fe", "3a", 0, 0, 0], ["Co", "9b", 0.0226, 0.7658, 0.4782], ["Si", "3a", 0, 0, 0.7033], ["Si", "9b", 0.1068, 0.3958, 0.9095]], "relaxed_in": "r²SCAN", "starting_structure": "a calculated one from the Open Quantum Materials Database"}, "ground_state": {"method": "r²SCAN", "program": "dft", "energy_above_hull_meV_per_atom": 10, "magnetic_order": "antiferromagnetic"}, "notes_on_the_results": {"notes": ["By Löwdin's projections, Co's d orbitals hold 8.05 electrons, and dxy + dx²−y² − (dxz + dyz)/2 − dz² is −0.10, with z along the axis of Vzz. These counts move charge from anions to cations, so they compare only between sites with like neighbours, and to about 0.03 electron. A positive imbalance makes Vzz more positive, but uneven p orbitals, which aren't counted, often outweigh it.", "At Fe, Si1 and Si2, a coarser mesh of k-points may change the gradient by up to a quarter, or by 0.04 × 10²¹ V/m² where it is small.", "The gradients are those of the magnetic state, whose order, uneven filling of the orbitals or slight distortion can give a site a gradient or an asymmetry that the structure's symmetry forbids. Where it makes a site's atoms differ, the largest is given. Vzz runs from ±2.62 to 2.84 at Co, from +0.82 to +2.34 at Fe and from −2.76 to −2.33 at Si2. An NQR line leaves out the hyperfine field of that order, which would split it.", "Where the asymmetry is near 1, Vzz's sign and axis say little.", "The remaining notes are on the crystal's structure and ground state.", "In its magnetic order, a distortion shifts atoms by up to 0.02 Å, which is averaged out in the structure that is given."]}, "run_times": {"this_property": ["r²SCAN single point with electric field gradients, 2 runs (32 atoms, spin-polarised): 83 s (196 k-points) and 2.3 min (338 k-points) on 16 vCPUs (AMD EPYC).", "r²SCAN single point (32 atoms, 256 k-points, spin-polarised): 2.1 min on 16 vCPUs (AMD EPYC).", "Together these used 92 vCPU-minutes."]}}